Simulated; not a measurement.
{"formula": "Rb2CeAg2Se4", "space_group": "C2/m", "property": "refractive index and optical absorption", "method": {"name": "r²SCAN+rVV10 by independent particles, moved to HSE06's gap, without excitons, local fields, phonons or spin–orbit coupling", "program": "dft", "known_error": "In our tests on 54 crystals with direct gaps over 1.2 eV, it missed the refractive index measured below the gap by 3% on average, while Abbe numbers were about a quarter too high, and absorption near the edge was often only half the measured."}, "notes": ["The onsets share the error of HSE06's gap. In our three tests on gaps that end in an empty f level, HSE06 without spin–orbit coupling lay 0 to 1.1 eV above the measured optical gap.", "The remaining notes are on the crystal's structure and ground state.", "r²SCAN leaves the 4f electron of trivalent Ce at the Fermi level, which can make an insulator a metal. A partly filled 4f shell has several states in r²SCAN, and a calculation can end in one that is up to 0.1 eV per atom above the lowest.", "r²SCAN+rVV10 puts Cu's and Ag's filled d levels too high, so such a compound's gap is typically 0.6 to 1.1 eV too narrow, and can close."], "caution": "Some of these results are doubtful; see the notes after them.", "structure": {"cell": {"a": 15.452, "b": 4.273, "c": 8.092, "beta": 109.59}, "sites": [["Rb", "4i", 0.1346, 0, 0.57], ["Ag", "4i", 0.3183, 0, 0.0155], ["Ce", "2a", 0, 0, 0], ["Se", "4i", 0.1936, 0, 0.1926], ["Se", "4i", 0.4885, 0, 0.2352]], "relaxed_in": "r²SCAN+rVV10", "starting_structure": "a calculated one from the Alexandria database"}, "values": {"refractive_index_at_long_wavelengths": 2.52, "electronic_permittivity": 6.36, "refractive_index_at_589_nm": 2.78, "refractive_index_at_589_nm_by_polarisation": {"nearly perpendicular to the ab plane": 2.56, "along b": 2.64, "at 9° from a": 3.15}, "birefringence_at_long_wavelengths": 0.34, "birefringence_at_589_nm": 0.597, "abbe_number": null, "onset_of_direct_absorption_at_1_per_μm_eV": 1.46, "onset_above_band_gap_eV": 0.32, "onset_of_direct_absorption_at_10_per_μm_eV": 2.02, "direct_absorption_at_589_nm_per_μm": 15, "efficiency_of_an_ideal_solar_cell_0.5_μm_thick_by_direct_absorption_percent": 20.1}, "ground_state": {"method": "r²SCAN+rVV10", "program": "dft", "energy_above_hull_meV_per_atom": 0, "magnetic_order": "none"}, "notes_on_the_results": {"notes": ["Every transition is moved up by 0.98 eV, which makes the least direct gap 1.42 eV, as in HSE06. The band gap in HSE06 is 1.13 eV, and without phonons nothing is absorbed between the two.", "The transition across r²SCAN+rVV10's least direct gap, at Γ, is forbidden or nearly so: its Kane energy 2|p|²/m is under 0.01 eV. The first transition at that point whose mean Kane energy is 1 eV or more lies 1.67 eV higher.", "Some polarisation reaches 1 per μm at 1.43 eV, and at 1.91 eV all of them do, a spread of 0.47 eV. The first polarisation lies along b and the last perpendicular to the ab plane, 90° apart. In between, the strongest absorption falls back to 0.64 per μm, at 1.67 eV.", "Up to 8 eV, the mean ε₂, smoothed by 0.1 eV, has peaks of 4.5 at 2.5 eV, 5.5 at 4.8 eV and 6.3 at 6.9 eV.", "Light of 589 nm lies above the direct gap, so the index there is the real part of a complex one, which we haven't tested and which can change fast with the wavelength. The mean index doesn't rise from 656 nm to 486, where it is 2.94 and 2.54, so it has no Abbe number.", "Sunlight (AM1.5G) offers 43.2 mA/cm² above the band gap of 1.13 eV, of which a film 500 nm thick on a mirror, with no reflection at its front, absorbs 26.4 by direct transitions. With only the radiative loss of a perfect absorber with that gap, a film's efficiency would be 20.1%. That is as uncertain as the absorption near the edge.", "The shift exceeds the gap that it corrects, so the strength of the absorption near the edge is uncertain. r²SCAN+rVV10 misplaces the f levels of Ce, so the transitions from or to them are unreliable.", "Spin–orbit coupling, which is left out, narrows the least direct gap by 0.12 eV, and may move the onsets by as much.", "The remaining notes are on the crystal's structure and ground state.", "Its Ce comes out tetravalent, with no moment, which is doubtful in a compound without N, O, F or Cl: in our tests Ce was trivalent in all 30 such compounds that had a gap and a measured structure, though most of their formulas ask for that. So the real crystal, if it exists, may have moments on Ce, and then a narrower gap or none, whatever the method's usual error."]}, "run_times": {"this_property": ["HSE06 single point with band energies (9 atoms, 80 k-points, bands at 5 k-points): 3.3 min on 16 vCPUs (AMD EPYC).", "r²SCAN+rVV10 single point with independent-particle optics (9 atoms, 128 k-points, 124 bands, k·p interpolation between the k-points): 2.3 min on 4 vCPUs (Intel Xeon).", "r²SCAN+rVV10 single point with independent-particle optics (9 atoms, 128 k-points, 1 k-point for the optics, 25 empty bands): 99 s on 4 vCPUs (Intel Xeon).", "Together these used 68 vCPU-minutes."]}}